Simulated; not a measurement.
{"formula": "TaNi2Te2", "space_group": "Pnma", "property": "band gap", "method": {"name": "HSE06, without phonons or spin–orbit coupling, but for the values that name the coupling", "program": "dft", "known_error": "In our tests HSE06 closed several narrow gaps, of up to 0.3 eV, and an optical one of 0.75 eV. A zero can also be false where the real crystal has a lower symmetry."}, "notes": ["The calculation keeps the crystal's symmetry, so it could miss a gap that needs orbitals or charges to order, or atoms to pair."], "structure": {"cell": {"a": 6.403, "b": 3.565, "c": 17.32}, "sites": [["Ni", "4c", 0.0997, 0.25, 0.1851], ["Ni", "4c", 0.2098, 0.25, 0.3166], ["Ta", "4c", 0.0963, 0.25, 0.7239], ["Te", "4c", 0.0928, 0.25, 0.8917], ["Te", "4c", 0.4034, 0.25, 0.0938]], "relaxed_in": "r²SCAN+rVV10", "starting_structure": "a measured one from the Crystallography Open Database"}, "values": {"band_gap_eV": 0.0, "band_gap_with_spin_orbit_eV": 0.0}, "ground_state": {"method": "r²SCAN+rVV10", "program": "dft", "energy_above_hull_meV_per_atom": 3, "band_gap_eV": 0.0, "band_gap_with_spin_orbit_eV": 0.0, "magnetic_order": "none"}, "notes_on_the_results": {"notes": ["When HSE06 is made self-consistent with spin–orbit coupling, there is still no gap."]}, "run_times": {"this_property": ["HSE06 single point with band energies (20 atoms, 64 k-points, bands at 3 k-points): 3.2 min on 32 vCPUs (AMD EPYC).", "HSE06 single point (20 atoms, 64 k-points): 2.1 min on 32 vCPUs (AMD EPYC).", "r²SCAN+SOC single point with band energies (20 atoms, 80 k-points, with a search for the band edges over many further k-points): 94 s on 16 vCPUs (AMD EPYC).", "HSE06+SOC single point with band energies (20 atoms, 64 k-points, bands at 1 k-point): 36 min on 8 vCPUs (AMD EPYC).", "r²SCAN single point (20 atoms, 24 k-points): 27 s on 4 vCPUs (AMD EPYC).", "r²SCAN single point (20 atoms, 224 k-points): 24 s on 16 vCPUs (AMD EPYC).", "r²SCAN single point with band energies (20 atoms, 120 k-points, bands at 138 k-points): 39 s on 16 vCPUs (AMD EPYC).", "Together these used 8.4 vCPU-hours."]}}